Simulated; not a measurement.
{"formula": "MgWO4", "space_group": "P2/c", "property": "lattice thermal conductivity", "of": {"temperature_K": 300}, "method": {"name": "the phonons' Boltzmann equation with three-phonon, four-phonon and isotope scattering, and wave-like tunnelling between branches, on forces from r²SCAN", "program": "The DFT code, phono3py 4.13 and FourPhonon 1.3, with our own scripts for the force constants", "known_error": "In our test of r²SCAN near 300 K on 44 crystals that are bonded in three dimensions, it lay typically 13% above single crystals' measured values and 50% above polycrystals', and one in ten was off by a factor of 2."}, "notes": ["The conductivity is a mean over directions, for the perfect lattice as it is at 0 K, whether or not that survives to this temperature.", "The force constants were fitted to the forces in 118 randomly displaced supercells, with Born charges found by perturbation theory with r²SCAN.", "The strongest bonds set the cubic forces' share, which says little of a loosely held atom.", "The carriers' medians are weighted by the heat that each mode carries, and that of the free path needn't be the product of the other two. These medians follow whichever modes still carry the heat, so more scattering can raise them.", "Branches are counted from the lowest at each wavevector.", "The phonons' mesh has 729 wavevectors, and a listed mode's share of the heat is that of all its equivalent wavevectors together. The modes nearest Γ also stand for the longer waves that the mesh misses, so their shares, and those of the lowest frequencies, depend on the mesh.", "Tunnelling between branches is in the conductivity, and is left out of the shares of the heat and of the medians. Tunnelling isn't calculated again for any figure in grains, with one isotope or without four-phonon scattering.", "The grains' walls are taken to scatter every phonon.", "Wavevectors q are in the reciprocal axes of the conventional cell.", "The values leave out spin–orbit coupling.", "The remaining notes are on the crystal's structure and ground state.", "In a wide-gap oxide of Ti, V, Nb, Ta, Mo or W, the gap in r²SCAN is typically 0 to 15% below the measured edge of absorption, by our tests."], "caution": "The crystal's structure or ground state is in some doubt; see the notes after the results.", "values": {"conductivity_W_per_m_K": 7.5, "conductivity_by_axis_W_per_m_K": {"a": 6.9, "b": 5.3, "c": 10}, "isotopically_pure_conductivity_W_per_m_K": 7.6, "conductivity_in_100_nm_grains_W_per_m_K": 5.3, "lattice_thermal_diffusivity_mm2_per_s": 2.7, "isochoric_heat_capacity_MJ_per_m3_K": 2.73, "heat_carriers": {"median_free_path_nm": 30, "median_speed_km_per_s": 2.9, "median_lifetime_ps": 9.8, "percent_of_heat_capacity_that_carries_half_the_heat": 1.4}, "frequency_below_which_heat_is_carried_cm-1": {"50%": 73, "90%": 289}, "percent_of_heat_by_frequency_cm-1": {"0 to 50": 29, "50 to 100": 40, "100 to 150": 9, "150 to 200": 3, "200 to 250": 6, "250 to 300": 4, "300 to 350": 3, "350 to 400": 2, "over 400": 5}, "percent_of_heat_by_branch": {"1": 25, "2": 25, "3": 23, "4": 5, "5": 1, "6": 2, "7 to 36": 19}, "modes_that_carry_the_most_heat": [{"branch": 1, "at": "q = (1/9, 1/9, 0)", "equivalent_wavevectors": 4, "frequency_cm-1": 31, "speed_km_per_s": 3.1, "lifetime_ps": 85, "percent_of_heat": 3.2}, {"branch": 3, "at": "q = (0, 0, 1/9)", "equivalent_wavevectors": 2, "frequency_cm-1": 49, "speed_km_per_s": 6.4, "lifetime_ps": 31, "percent_of_heat": 3.0}, {"branch": 3, "at": "q = (1/9, 0, 0)", "equivalent_wavevectors": 2, "frequency_cm-1": 46, "speed_km_per_s": 5.6, "lifetime_ps": 36, "percent_of_heat": 2.8}, {"branch": 3, "at": "q = (0, 1/9, 0)", "equivalent_wavevectors": 2, "frequency_cm-1": 37, "speed_km_per_s": 5.6, "lifetime_ps": 36, "percent_of_heat": 2.1}, {"branch": 3, "at": "q = (0, 1/9, 1/9)", "equivalent_wavevectors": 4, "frequency_cm-1": 59, "speed_km_per_s": 5.5, "lifetime_ps": 16, "percent_of_heat": 1.8}, {"branch": 2, "at": "q = (0, 0, 1/9)", "equivalent_wavevectors": 2, "frequency_cm-1": 28, "speed_km_per_s": 3.7, "lifetime_ps": 48, "percent_of_heat": 1.5}, {"branch": 2, "at": "q = (1/9, 0, −1/9)", "equivalent_wavevectors": 2, "frequency_cm-1": 37, "speed_km_per_s": 3.2, "lifetime_ps": 68, "percent_of_heat": 1.4}, {"branch": 2, "at": "q = (1/9, 0, 1/9)", "equivalent_wavevectors": 2, "frequency_cm-1": 36, "speed_km_per_s": 3.2, "lifetime_ps": 66, "percent_of_heat": 1.3}], "heat_capacity_weighted_anharmonic_linewidth_percent_of_frequency": 1.6, "cubic_forces_at_classical_thermal_displacements_percent_of_harmonic": 14, "four_phonon_percent_of_heat_carrying_phonons_scattering": 4, "tunnelling_percent_of_conductivity": 5}, "structure": {"cell": {"a": 4.685, "b": 5.687, "c": 4.923, "beta": 90.5}, "sites": [["Mg", "2e", 0, 0.1712, 0.25], ["W", "2f", 0.5, 0.6827, 0.25], ["O", "4g", 0.243, 0.1229, 0.5995], ["O", "4g", 0.284, 0.3925, 0.0634]], "relaxed_in": "r²SCAN", "starting_structure": "a measured one from the Crystallography Open Database"}, "ground_state": {"method": "r²SCAN", "program": "dft", "energy_above_hull_meV_per_atom": 0, "magnetic_order": "none"}, "notes_on_the_results": {"notes": ["The conductivity would be 4% higher without four-phonon scattering, and 1% lower in the relaxation-time approximation.", "Our own correction for the longest sound waves, which phono3py's mesh samples poorly, gives 12% of the conductivity.", "A separate calculation of its harmonic spectrum, by frozen waves, found no imaginary mode at its own wavevectors.", "The remaining notes are on the crystal's structure and ground state.", "Only estimates put some other structures of this formula higher, so one may still be lower. They rest partly on a stored DFT result in the DFT code's r²SCAN, and partly on a structure that a learned potential relaxed, and DFT didn't."]}, "run_times": {"this_property": ["Drawing of randomly displaced supercells: 2 s on 4 vCPUs (Intel Xeon).", "r²SCAN single point, 38 runs: from 7 s (60 atoms, 2×2×2 k-mesh) to 44 s (60 atoms, 9 k-points) on 16 vCPUs, summing to 8.3 min.", "r²SCAN single point, 84 runs: from 7 s (36 atoms, 2×2×2 k-mesh) to 56 s (60 atoms, 6 k-points) on 4 vCPUs, summing to 30 min.", "r²SCAN DFPT permittivity and Born charges with their ground state (12 atoms, 72 k-points, 288-point k-mesh for the field's response in a reduced basis): 76 s on 16 vCPUs (Intel Xeon).", "phono3py and FourPhonon, phonon Boltzmann transport with three-phonon scattering and randomly sampled four-phonon processes, after a fit of force constants to given forces (12 atoms, 729 three-phonon q-points): 7.3 min on 16 vCPUs (Intel Xeon).", "Together these used 6.5 vCPU-hours."]}}